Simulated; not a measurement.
{"formula": "CrN", "space_group": "Immm", "property": "surface energy and band edges", "of": {"face": "(0 1 1)", "termination": "half a plane of Cr, with N at 1.21 Å beneath it as cut"}, "method": {"name": "r²SCAN on a slab, with HSE06 for the band edges that are marked so", "program": "dft", "known_error": "Magnets with a gap are untested, and on ten faces of other crystals ionisation energies were on average 0.8 eV too low in r²SCAN and 0.4 eV off in HSE06, and up to 1.7 and 1.1 too low."}, "notes": ["The slab was started in the crystal's magnetic order, and no other was tried at the face.", "The moments are sizes, for each element's outermost atoms, however deep those lie. Each is within a sphere whose radius is about 0.4 of its atom's shortest bond, so a change in that bond at the face changes the value by that alone.", "The cut leaves half of one plane on each side, and a face that ends in a whole plane can have very different values.", "The cut breaks 40.8 Cr–N (2.06 to 2.08 Å) bonds per nm², besides 68.1 Cr–Cr (2.85 to 3.01 Å) contacts, for the two new faces together.", "The slab's atoms weren't shaken in DFT, so any distortion that orders the orbitals at the face may have been missed. In our tests with a U on six faces whose ions have a choice of orbitals, shaking lowered two surface energies, by 12 and 23%.", "The slab is bare and stoichiometric. A learned potential (PET-OMat) chose its cut and starting positions, from which r²SCAN relaxed it, with its middle held. A reconstruction may have been missed.", "The remaining notes are on the crystal's structure and ground state.", "r²SCAN can choose the wrong magnetic order, or give one to a crystal that really has none."], "caution": "Some of these results are doubtful; see the notes after them.", "structure": {"cell": {"a": 2.881, "b": 2.978, "c": 4.138}, "sites": [["Cr", "2a", 0, 0, 0], ["N", "2c", 0.5, 0.5, 0]], "relaxed_in": "r²SCAN", "starting_structure": "a calculated one from the Materials Project", "slab": {"atoms": 64, "thickness_A": 19.3, "surface_cell": {"a": 5.1, "b": 5.76, "gamma": 90.0}}}, "values": {"surface_energy_J_per_m2": 3.19, "ionisation_energy_eV": 4.23, "electron_affinity_eV": 3.95, "ionisation_energy_hse06_eV": 4.11, "electron_affinity_hse06_eV": 2.64, "gap_at_face_eV": 0.28, "tensile_surface_stress_averaged_over_directions_N_per_m": 0.1, "outer_atoms_move_out_from_slab_middle_A": {"Cr": -0.33}, "moment_within_spheres_of_topmost_atoms_μB": {"Cr": 1.94}, "their_moment_within_spheres_in_the_crystal_μB": {"Cr": 2.33}}, "ground_state": {"method": "r²SCAN", "program": "dft", "energy_above_hull_meV_per_atom": 0, "magnetic_order": "antiferromagnetic"}, "notes_on_the_results": {"notes": ["Relaxed in a learned potential, the crystal itself gains a little by distorting, which may have lowered this surface energy by up to 0.21 J/m².", "HSE06 changes the step in potential across the face by 0.9 eV, far more than usual, so its band edges are less sure.", "Another cut of this face gives 3.48 J/m².", "The remaining notes are on the crystal's structure and ground state.", "The crystal's structure is within 0.1 Å of space group Fm-3m.", "The crystal's relaxation began in space group Pmmn with 4 atoms in the primitive cell, and ended within 0.03 Å of the higher symmetry of space group Immm.", "In its magnetic order, a distortion shifts atoms by up to 0.08 Å, which is averaged out in the structure that is given.", "Calculated moments can open a gap as narrow as this crystal's in one that is really a metal, as r²SCAN's do in TaSe₂, though a real gap may also be wider."]}, "run_times": {"this_property": ["The learned potential PET-OMat, first guess at the structure, which DFT may not use (8 atoms): 9 s on 4 vCPUs (AMD EPYC).", "The learned potential PET-OMat, screening and relaxations of candidate slabs, 4 runs (at most 96 atoms): from 36 s to 3.5 min (both of those: 1 face) on 16 vCPUs, summing to 7.5 min.", "r²SCAN relaxation in a fixed cell, 8 runs (spin-polarised, cell with vacuum): from 41 s (72 atoms, 10 k-points, 8 steps) to 3.8 min (112 atoms, 10 k-points, 8 steps) on 16 vCPUs, summing to 14 min.", "r²SCAN single point, 13 runs (spin-polarised): from 20 s (8 atoms, 504 k-points) to 4.8 min (112 atoms, 18 k-points, cell with vacuum) on 16 vCPUs, summing to 19 min.", "r²SCAN single point, 2 runs (8 atoms, spin-polarised): 13 s (420 k-points) and 14 s (450 k-points) on 4 vCPUs (Intel Xeon).", "r²SCAN single point with band energies, 4 runs (spin-polarised, cell with vacuum): from 2.8 min (64 atoms, 30 k-points, bands at 27 k-points) to 7.1 min (112 atoms, 18 k-points, bands at 22 k-points) on 16 vCPUs (Intel Xeon), summing to 18 min.", "r²SCAN single point with band energies, 2 runs (8 atoms, bands at 1 k-point, spin-polarised): 4 s (108 k-points) and 6 s (256 k-points) on 4 vCPUs (AMD EPYC).", "HSE06 single point with band energies (8 atoms, 108 k-points, bands at 8 k-points, spin-polarised): 24 s on 16 vCPUs (Intel Xeon).", "HSE06 single point, 4 runs (spin-polarised, cell with vacuum): from 3.9 min (40 atoms, 12 k-points) to 19 min (72 atoms, 8 k-points) on 16 vCPUs (Intel Xeon), summing to 34 min.", "Together these used 25 vCPU-hours.", "These runs were for 4 cuts of its faces together."]}}